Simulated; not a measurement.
{"formula": "Mo9O26", "space_group": "P2/c", "property": "surface energy and work function", "of": {"face": "(0 0 1)", "terminations": ["O, with O at 0.50 Å and MoO at 0.73 Å beneath it as cut", "O, with MoO at 0.23 Å and O at 0.53 Å beneath it as cut"]}, "method": {"name": "r²SCAN on a slab", "program": "dft", "known_error": "In our r²SCAN tests, work functions were 0.2 eV too low on average and up to 0.7 (37 faces of 16 crystals), and five elements' mean surface energies within 21% of measurement; compounds' are untested."}, "notes": ["The surface stress is rough: in our test on one face of a metal, it went from 0.8 to 1.9 N/m with the mesh and the thickness.", "The cut breaks 8.4 Mo–O (1.88 to 1.95 Å) bonds per nm², for the two new faces together.", "The slab's two sides differ, so its energy and stress are their means, and any pair of numbers is in the order of the terminations.", "The slab's atoms weren't shaken in DFT, so any distortion that orders the orbitals at the face may have been missed. In our tests with a U on six faces whose ions have a choice of orbitals, shaking lowered two surface energies, by 12 and 23%.", "The slab is bare and stoichiometric. A learned potential (PET-OMat) chose its cut and starting positions, from which r²SCAN relaxed it, with its middle held. A reconstruction may have been missed, and no other thickness was tried."], "caution": "Some of these results are doubtful; see the notes after them.", "structure": {"cell": {"a": 14.589, "b": 4.078, "c": 16.906, "beta": 95.33}, "sites": [["Mo", "2e", 0, 0.0809, 0.25], ["Mo", "4g", 0.1113, 0.0837, 0.9559], ["Mo", "4g", 0.2213, 0.0887, 0.6621], ["Mo", "4g", 0.3348, 0.0895, 0.3676], ["Mo", "4g", 0.4528, 0.0937, 0.5823], ["O", "2a", 0, 0, 0], ["O", "2e", 0, 0.4966, 0.25], ["O", "4g", 0.0598, -0.0033, 0.3537], ["O", "4g", 0.1138, 0.0122, 0.7062], ["O", "4g", 0.1144, 0.5, 0.9574], ["O", "4g", 0.1722, 0.0078, 0.561], ["O", "4g", 0.2276, 0.4946, 0.1642], ["O", "4g", 0.2333, 0.004, 0.4183], ["O", "4g", 0.2867, 0.0129, 0.2675], ["O", "4g", 0.3391, 0.493, 0.8712], ["O", "4g", 0.3468, 0.012, 0.6229], ["O", "4g", 0.4206, 0.002, 0.4705], ["O", "4g", 0.454, 0.4882, 0.0782], ["O", "4g", 0.4602, 0.011, 0.8351]], "relaxed_in": "r²SCAN", "starting_structure": "a calculated one from the Materials Project", "slab": {"atoms": 70, "thickness_A": 16.8, "surface_cell": {"a": 4.08, "b": 14.59, "gamma": 90.0}}}, "values": {"mean_surface_energy_J_per_m2": 0.94, "work_function_eV": [6.52, 5.15], "mean_tensile_surface_stress_averaged_over_directions_N_per_m": 0.0, "outer_atoms_move_out_from_slab_middle_A": [{"O": 0.46}, {"O": -0.37}]}, "ground_state": {"method": "r²SCAN", "program": "dft", "energy_above_hull_meV_per_atom": 0, "magnetic_order": "none"}, "notes_on_the_results": {"notes": ["Relaxing moves O atoms by up to 1.5 Å, so the values are of a face that has rearranged, and may no longer end as it was cut.", "The slab has a gap of 0.14 eV, at whose middle the Fermi level is taken.", "In r²SCAN+U (U = 2.7 eV on Mo) the crystal has a gap of 0.32 eV. Here it's relaxed and cut without the U, which our slabs keep only for closed shells, or for magnets with a clear gap. The slab's d or f electrons may still have settled in other orbitals than the crystal's, which isn't checked directly.", "Another cut of this face gives 0.87 J/m², as the mean of its two sides.", "The remaining notes are on the crystal's structure and ground state.", "The ground state's bands, in r²SCAN, touch or overlap only slightly, and that functional can close a real gap."]}, "run_times": {"this_property": ["The learned potential PET-OMat, first guess at the structure, which DFT may not use (70 atoms): 16 s on 4 vCPUs (AMD EPYC).", "The learned potential PET-OMat, screening and relaxations of candidate slabs, 4 runs: from 3.1 min (at most 112 atoms, 1 face) to 13 min (at most 200 atoms, 5 faces) on 16 vCPUs (AMD EPYC), summing to 24 min.", "r²SCAN relaxation in a fixed cell, 2 runs (cell with vacuum): 8 s (70 atoms, 27 k-points, 9 steps) and 31 s (140 atoms, 18 k-points, 13 steps) on one H100 GPU.", "r²SCAN relaxation in a fixed cell (70 atoms, 27 k-points, cell with vacuum, 12 steps): 5.1 min on 16 vCPUs (AMD EPYC).", "r²SCAN single point, 5 runs: from 2.2 min (70 atoms, 280 k-points) to 7.2 min (140 atoms, 28 k-points, cell with vacuum) on 16 vCPUs, summing to 21 min.", "r²SCAN single point (70 atoms, 280 k-points): 6 s on one H100 GPU.", "r²SCAN single point with band energies, 4 runs (70 atoms, 56 k-points, cell with vacuum): from 3.0 min (bands at 21 k-points) to 3.9 min (bands at 26 k-points) on 16 vCPUs (AMD EPYC), summing to 14 min.", "r²SCAN relaxation in a fixed cell, 2 runs (70 atoms, 27 k-points, cell with vacuum): 2.6 min (8 steps) and 3.2 min (9 steps) on 16 vCPUs (AMD EPYC).", "r²SCAN single point, 2 runs (70 atoms, 56 k-points, cell with vacuum): 2.3 to 3.4 min each on 16 vCPUs (AMD EPYC).", "Together these used 20 vCPU-hours and 44 s of an H100.", "These runs were for 5 cuts of its faces together."]}}